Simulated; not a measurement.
{"what": "The passage of one W atom through graphene with a four-atom hole (one C and its three neighbours).", "series": ["Metals through graphene with a four-atom hole (one C and its three neighbours) (the metal changes)", "W through openings in graphene (the opening changes)"], "method": "Plane-wave PAW DFT in our DFT code, with a smooth cutoff about 390 eV, Gaussian smearing of 0.05 eV, a dipole correction and a search for lower electronic states at each minimum and top. Structures, and every value that names no other method, are from r²SCAN+rVV10 on a shifted 2×2 k-mesh, at its own lattice constant. The values of HSE06+rVV10, rev-vdW-DF2, RPBE are single points at those structures, and not their own minima or saddles. HSE06's rVV10 has our DFT code's own fitted damping. RPBE has no dispersion. Each value under energies includes the change that r²SCAN+rVV10 gave on a shifted 4×4 k-mesh. The periodic cell is neutral, with one guest, and the sheet free-standing, with no substrate, metal film or field. Energies are static, with no zero-point or thermal terms, and with collinear spin and no spin–orbit coupling.", "search": "The learned potential PET-MAD-S 1.6 proposed the structures: it dropped the atom on up to ten spots of each face (or of one, where they're alike) and put it at 16 random places in the sheet, all within 3.0 Å of the defect's middle. The minima and tops given here were then relaxed in r²SCAN+rVV10, with every atom free and the cell fixed, the tops by a climbing elastic band. The atom was also dropped into the widest channel in r²SCAN+rVV10 itself. The path is the lowest over all those hops, which may be joined through copies by symmetry. Hops that looked far lower than the highest weren't climbed. No path was tried on which the atom stays behind in place of one of the sheet's, so a lower route may exist. The landings and the path were chosen on the coarser k-mesh. In choosing the deepest minimum, one more within 0.15 eV of the lowest was also compared on the finer one.", "lab_check": "The barriers are unchecked, as we found no measured one for a metal's passage through a known opening. Against related measurements, mostly on supported sheets or bulk crystals, r²SCAN+rVV10 missed two of our marks. Taking a top under the free atom's energy plus 0.3 eV as passable, it gave 4 of 5 reported outcomes (3 of them inferred with DFT's help), but not the only one that was blocked, Au at bilayer silica. For K on graphene it gave a binding 46% (0.46 eV) stronger, and a height just over 7% lower, than those on graphite, against marks of 25% and 7%. It met our marks on 6 bond lengths in graphene's holes (1.2% off on average; 4 are EXAFS fits of N-doped carbon powders) and on adatoms' sites and magnetism (5 of 6 right, but not Co's site).", "known_errors": "The search can miss a lower path or minimum. A second one, with other random starts and twice the effort, moved 5 of 58 random cases' barriers by over 0.1 eV: one down by 0.4 eV (53%), and four up by 8 to 14%. Another learned potential led DFT to a barrier over 0.1 eV lower in 2 of 27 (by 4 to 5%), and to such a deeper minimum in 1 of 28 (by 7% of its binding). Cells about twice as large moved 10 barriers by 0.05 eV on average (1.5% of their mean, but 45% of the smallest), and their binding energies by up to 7%, though the cases that depend most on the k-mesh weren't among them. In 4 cases VASP, on the same structures, differed by up to 0.02 eV in the barrier (at most 8%) and up to 0.13 eV in the binding energy (29% of that one).", "definitions": "A minimum counts if the guest has pulled none of the sheet's atoms from its place and lies within 3.8 Å of the defect's axis, or else only where no other was found. A landing is the lowest such one that an atom dropped from that side relaxed into, which can lie within the sheet, or at which the proposed paths stopped at over 0.5 Å from the middle on that side, if the way from there has the same top. A barrier is the path's top over that landing, so it leaves out the energy to get away again afterwards. The binding energy is the free atom's and the empty sheet's, less that of the deepest minimum that counts, which needn't lie on the path. A height is over the sheet's middle plane, as that lies about the atom. The solid metal is bcc W.", "empty_sheet": {"cell": "C68", "unstrained_lattice_constant_A": 2.455, "faces_are_alike": true, "widest_straight_channel_radius_to_the_nuclei_A": 2.25, "buckling_A": 0.0, "cell_moment_muB": {"r²SCAN+rVV10": 1.0, "HSE06+rVV10": 1.0, "rev-vdW-DF2": 0.0, "RPBE": 0.0}, "about_the_moments": "On the finer k-mesh r²SCAN+rVV10 gives the cell 1.23 μB, so these moments, and the splitting of any levels, come partly from the coarser one.", "work_function_of_the_upper_face_eV": 4.83, "about": "This is the lowest form that was found from starts near the plain cut. One whose atoms have hopped to other sites could be lower.", "largest_move_as_the_opening_relaxed_A": 0.43}, "free_atom_moment_muB": {"r²SCAN+rVV10": 6.0, "HSE06+rVV10": 6.0, "rev-vdW-DF2": 6.0, "RPBE": 6.0}, "outcome": "From above the atom relaxes as far as it does from below, so no barrier was found on the way in. What holds it back is the depth of its minimum. Another drop stopped further out, at a height of 1.8 Å and 4.2 eV higher in r²SCAN+rVV10, and the hop in from there wasn't climbed. In r²SCAN+rVV10 the opening holds the atom 6.0 eV more tightly than the perfect sheet does, so getting away costs more than passing.", "energies": {"barrier_from_above_eV": {"r²SCAN+rVV10": 0.0}, "binding_energy_eV": {"r²SCAN+rVV10": 6.61, "HSE06+rVV10": 6.69, "rev-vdW-DF2": 6.54, "RPBE": 5.16}, "deepest_minimum_over_the_solid_metal_eV": {"r²SCAN+rVV10": 1.75}, "deepest_minimum_over_an_adatom_on_the_perfect_sheet_eV": {"r²SCAN+rVV10": -6.02, "HSE06+rVV10": -6.14, "rev-vdW-DF2": -5.86, "RPBE": -5.11}}, "agreement": {"binding_energy": "The 4 functionals span 1.53 eV (23% of r²SCAN+rVV10's value), and agree on the sign."}, "landing_from_above": {"height_A": 0.0, "nearest_neighbours_A": {"C": [2.06, 2.08, 2.26, 2.29, 2.57]}, "guest_hirshfeld_moment_muB": 1.54, "guest_bader_charge_e": 1.56, "sheet_bonds_opened": ["C–C from 1.74 to 2.50 Å", "C–C from 1.73 to 2.49 Å"], "largest_move_of_a_sheet_atom_A": 0.65, "cell_moment_muB": {"r²SCAN+rVV10": 1.0, "HSE06+rVV10": 1.0, "rev-vdW-DF2": 1.02, "RPBE": 1.03}, "work_function_of_the_upper_face_eV": 4.79}, "structures": {"about": "Cartesian positions in Å, from r²SCAN+rVV10, of the guest and of 24 of the sheet's atoms about its way.", "cell": [[14.728, 0.0, 0.0], [-7.364, 12.755, 0.0], [0.0, 0.0, 14.0]], "empty": ["C -0.87 2.08 0.00", "C -1.16 3.49 0.00", "C 1.37 -1.79 0.00", "C 2.44 -2.75 0.00", "C 2.23 -0.29 0.00", "C 3.61 -0.74 0.00", "C 0.87 2.08 0.00", "C 2.08 1.20 0.00", "C 0.00 4.28 0.00", "C 1.16 3.49 0.00", "C 3.71 -2.14 0.00", "C 4.84 -0.02 0.00", "C 3.50 2.02 0.00", "C 4.80 1.39 0.00", "C 2.41 4.20 0.00", "C -3.61 -0.74 0.00", "C -3.71 -2.14 0.00", "C -2.44 -2.76 0.00", "C -2.24 -0.28 0.00", "C -3.50 2.02 0.00", "C -2.09 1.21 0.00", "C 0.00 -4.04 0.00", "C -1.37 -1.79 0.00", "C 0.00 -2.41 0.00"], "landing_from_above": ["W 0.43 0.23 0.01", "C -1.12 1.92 0.00", "C -1.18 3.38 0.00", "C 1.10 -1.93 0.00", "C 2.34 -2.71 0.00", "C 2.49 0.14 0.02", "C 3.66 -0.65 0.01", "C 1.37 2.08 0.02", "C 2.64 1.53 0.01", "C 0.02 4.17 0.01", "C 1.27 3.49 0.01", "C 3.62 -2.07 0.00", "C 4.92 0.03 0.00", "C 3.83 2.21 0.01", "C 5.00 1.45 0.00", "C 2.49 4.25 0.01", "C -3.70 -0.79 0.00", "C -3.79 -2.19 0.00", "C -2.54 -2.81 0.00", "C -2.41 -0.27 0.00", "C -3.61 2.01 -0.01", "C -2.35 1.22 0.00", "C -0.07 -4.13 0.00", "C -1.44 -1.95 0.00", "C -0.12 -2.64 0.00"]}, "run_times": ["relaxation with r²SCAN+rVV10 in our DFT code (2 atoms): 4 s on 8 vCPUs (AMD EPYC).", "starting structures, relaxed by the learned potential PET-MAD-S 1.6 (68 atoms): 57 s on 4 vCPUs (AMD EPYC).", "r²SCAN+rVV10 relaxations in our DFT code, with searches for lower electronic states, 23 runs (68 to 69 atoms): 73 to 408 s each on 16 vCPUs (AMD EPYC).", "a search for resting places and paths, by the learned potential PET-MAD-S 1.6 (69 atoms): 136 s on 8 vCPUs (AMD EPYC).", "single points in our DFT code, with searches for lower electronic states, by r²SCAN+rVV10, rev-vdW-DF2, RPBE, 4 runs (1 to 69 atoms): 28 to 522 s each on 16 vCPUs (AMD EPYC, Intel Xeon 6975P-C).", "HSE06+rVV10 single point in our DFT code, started from r²SCAN+rVV10's, with searches for lower electronic states, 3 runs (1 to 69 atoms): 19 to 44 s each on one H200.", "r²SCAN+rVV10 relaxation of the solid metal in our DFT code (1 atoms): 7 s on 8 vCPUs (AMD EPYC)."]}